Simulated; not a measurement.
{"formula": "AuAlTe2", "space_group": "Cc", "property": "Mössbauer parameters", "of": {"nucleus": "197Au"}, "method": {"name": "r²SCAN+rVV10", "program": "dft", "known_error": "Those of linear gold(I) were 11 to 38% too small, and those of square-planar gold(III) up to 1.9 mm/s off, most of all where the measured one is near zero."}, "notes": ["Spin–orbit coupling is left out, which can move the gradients at and beside Au and Te. In our tests it moved some heavy elements' by next to nothing, and Bi's in Bi₂Se₃ by over half.", "The remaining notes are on the crystal's structure and ground state.", "Without spin–orbit coupling, a narrow gap in r²SCAN+rVV10 of a compound of Sb, Te, Hg or Tl can be too wide as well as too narrow.", "With spin–orbit coupling a gap in r²SCAN+rVV10 is usually too narrow, so it needn't be nearer the real one than the gap without."], "structure": {"cell": {"a": 8.422, "b": 11.79, "c": 6.274, "beta": 129.71}, "sites": [["Au", "4a", 0, 0.2252, 0], ["Al", "4a", 0.0974, 0.243, 0.6879], ["Te", "4a", 0.332, 0.0997, 0.1369], ["Te", "4a", 0.3643, 0.3815, 0.7409]], "relaxed_in": "r²SCAN+rVV10", "starting_structure": "a calculated one from the Alexandria database"}, "values": {"sites": {"Au": {"isomer_shift_mm_per_s": null, "quadrupole_splitting_mm_per_s": 4.09, "Vzz_1e21_V_per_m2": 38.0, "asymmetry": 0.29, "Vzz_axis": "at 71° to its shortest bond (to Al)"}}}, "ground_state": {"method": "r²SCAN+rVV10", "program": "dft", "energy_above_hull_meV_per_atom": 44, "magnetic_order": "none"}, "notes_on_the_results": {"notes": ["The parameters are for atoms at rest. Velocities are for the γ ray of 77.3 keV. The splitting has the sign of eQVzz, for the ground level's tabulated quadrupole moment Q of +547 mb (Stone, IAEA, INDC(NDS)-0833, 2021).", "At Au the isomer shift comes out as +0.80 mm/s.", "By Löwdin's projections in the DFT code, Au's d orbitals hold 9.74 electrons, and dxy + dx²−y² − (dxz + dyz)/2 − dz² is −0.08, with z along the axis of Vzz. These counts move charge from anions to cations, so they compare only between sites with like neighbours, and to about 0.03 electron. A positive imbalance makes Vzz more positive, but uneven p orbitals, which aren't counted, often outweigh it.", "The isomer shift is against a source in Pt, from the density at the nucleus by a straight line that is fitted to the measured shifts of 12 sites. It misses those by nearly a fifth of their range, so the shift isn't given as a value.", "The remaining notes are on the crystal's structure and ground state.", "Another structure of this formula, one from OQMD in space group Ibam, lies 37 meV per atom below the crystal."]}, "run_times": {"this_property": ["r²SCAN+rVV10 single point with electric field gradients (8 atoms, 175 k-points): 53 s on 4 vCPUs (Intel Xeon).", "r²SCAN+rVV10 single point (8 atoms, 175 k-points): 66 s on 4 vCPUs (AMD EPYC).", "Together these used 7.9 vCPU-minutes."]}}